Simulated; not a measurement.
{"formula": "CdRuO4", "space_group": "P2/c", "property": "effective masses", "method": {"name": "r²SCAN without spin–orbit coupling or phonons, as the bare bands' conductivity masses, averaged over each edge's carriers at 300 K", "program": "The DFT code and BoltzTraP2 26.3.1", "known_error": "Our tests don't cover masses that fail their checks, or that are from a gap under 0.1 eV."}, "notes": ["The remaining notes are on the crystal's structure and ground state.", "r²SCAN can choose the wrong magnetic order, or give one to a crystal that really has none."], "caution": "Some of these results are doubtful; see the notes after them.", "values": {"electron_mass_mₑ": null, "hole_mass_mₑ": null}, "structure": {"cell": {"a": 4.997, "b": 5.704, "c": 5.188, "beta": 93.36}, "sites": [["Cd", "2e", 0, 0.1888, 0.25], ["Ru", "2f", 0.5, 0.6584, 0.25], ["O", "4g", 0.2472, 0.1446, 0.6239], ["O", "4g", 0.3064, 0.3928, 0.061]], "relaxed_in": "r²SCAN", "starting_structure": "a calculated one from the Open Quantum Materials Database"}, "ground_state": {"method": "r²SCAN", "program": "dft", "energy_above_hull_meV_per_atom": 77, "magnetic_order": "antiferromagnetic"}, "notes_on_the_results": {"notes": ["Carrier masses, by BoltzTraP2 on the DFT code's bands in r²SCAN without spin–orbit coupling, whose gap is 0.09 eV. They are averaged over the carriers in all of a band edge's valleys at 300 K, with one relaxation time, and over magnetic domains. The figures in these notes are only a guide, and aren't given as values.", "Electrons: 2.48 mₑ at 17° from [101], 4.37 at 19° from [10−1] and 7.69 along b, with a harmonic mean of 3.94. Their density-of-states mass, with all bands and valleys, is 6.00 mₑ. At the edge's own wavevector, the next band of its spin lies 0.16 eV higher. Among the states within 0.1 eV of the edge, that vertical distance falls to about 0.01 eV.", "Holes: 1.12 mₑ at 12° from [101], 1.94 at 14° from [10−1] and 2.27 along b, with a harmonic mean of 1.62. Their density-of-states mass, with all bands and valleys, is 2.84 mₑ. At the edge's own wavevector, the next band of its spin lies 0.23 eV lower. Among the states within 0.1 eV of the edge, that vertical distance falls to about 0.10 eV.", "The magnetic cell is twice as large as the crystal's primitive cell. That folds the bands, so the next band can be the same one, brought from another wavevector.", "With a gap under 0.1 eV the masses are unsure, since a slight error in the levels could close it, or change a light mass greatly.", "The remaining notes are on the crystal's structure and ground state.", "In its magnetic order, a distortion strains the crystal by up to 0.4% and shifts atoms by up to 0.03 Å, which is averaged out in the structure that is given.", "Without a U, the gap in r²SCAN of a compound with moments on an open d shell can be several times too narrow.", "The ground state leaves out spin–orbit coupling, which is strong on Ru, and can change or remove the moments, and with them the order and any gap."]}, "run_times": {"this_property": ["r²SCAN single point with band energies, 6 runs (24 atoms, 128 k-points, spin-polarised): from 49 s (bands at 265 k-points) to 2.2 min (bands at 320 k-points) on 16 vCPUs, summing to 9.3 min.", "BoltzTraP2, band interpolation and Boltzmann transport (24 atoms, 12 bands, 596 irreducible k-points): 8 s on 4 vCPUs (AMD EPYC).", "Together these used 2.5 vCPU-hours."]}}